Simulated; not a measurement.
{"formula": "SbSe2", "space_group": "Cm", "property": "orbital make-up of the electronic states", "method": {"name": "r²SCAN+rVV10, with Löwdin's projections of the states", "program": "our DFT code", "known_error": "In our tests on 61 crystals, our DFT code and VASP agreed within 0.05 eV on a centre and 1 point on a share nine times in ten, but another choice of orbitals often changes a share by 10 to 60% of itself, and typically moves a centre by 0.1 eV, or by 0.3 for an early metal's d and 0.7 for a metal's p."}, "notes": ["Our DFT code projects the states on free atoms' orbitals, made orthogonal by Löwdin's method, and our own script averages over energy, so counts and shares are approximate.", "A shell's centre is the mean energy of the middle 80% of its filled states, over all its element's atoms, and its marks are the means around their 10% and 90% points. Its count includes its share of the bonds, so a formally empty shell has one too.", "Energies are from the valence-band top, and states are counted down to −17 eV. A shell may have gaps between its marks, so its centre is a mean and needn't be a level. Weight in a distant band can pull a mark far out, and the centre too.", "The shares of the highest filled and the lowest empty state are means over any states that are degenerate with them. Those within 0.3 eV can differ, since a flatter band nearby can outweigh that state.", "The rest of the states lies in shells that aren't named, such as most elements' outer s, or in no orbital, as between the atoms.", "These states are calculated without spin–orbit coupling, which would split Sb 5p and Se 4p.", "The remaining notes are on the crystal's structure and ground state.", "Without spin–orbit coupling, a narrow gap in r²SCAN+rVV10 of a compound of Sb, Te, Hg or Tl can be too wide as well as too narrow."], "values": {"filled_shells": {"Sb 5s": {"electrons_per_atom": 1.9, "centre_eV": -8.58, "lower_mark_eV": -12.7, "upper_mark_eV": -1.7}, "Sb 5p": {"electrons_per_atom": 2.5, "centre_eV": null, "lower_mark_eV": null, "upper_mark_eV": -1.6}, "Se 4p": {"electrons_per_atom": 4.3, "centre_eV": -2.9, "lower_mark_eV": -6.3, "upper_mark_eV": -0.8}}, "shares_within_0.3_eV_of_the_valence_band_top_percent": {"Se 4p": 79, "Sb 5s": 9, "Sb 5p": 9, "the rest": 3}, "shares_within_0.3_eV_of_the_conduction_band_bottom_percent": {"Sb 5p": 47, "Se 4p": 36, "Sb 5s": 3, "the rest": 14}, "shares_of_the_highest_filled_state_percent": {"Se 4p": 79, "Sb 5p": 10, "Sb 5s": 7, "the rest": 3}, "shares_of_the_lowest_empty_state_percent": {"Sb 5p": 40, "Se 4p": 37, "Sb 5s": 5, "the rest": 18}}, "structure": {"cell": {"a": 10.598, "b": 4.176, "c": 7.743, "beta": 102.33}, "sites": [["Sb", "2a", 0, 0, 0], ["Sb", "2a", 0.2221, 0, 0.6346], ["Se", "2a", 0.2415, 0, 0.9942], ["Se", "2a", 0.474, 0, 0.729], ["Se", "2a", 0.5344, 0, 0.2668], ["Se", "2a", 0.7574, 0, 0.3988]], "relaxed_in": "r²SCAN+rVV10", "starting_structure": "a calculated one from the Alexandria database"}, "ground_state": {"method": "r²SCAN+rVV10", "program": "our DFT code", "energy_above_hull_meV_per_atom": 87, "magnetic_order": "none"}, "notes_on_the_results": {"notes": ["Part of Sb 5p lies far down, among the s bands, which pull its lower mark down to −10.8 eV, and can pull its centre too, which comes out at −4.10 eV, so neither is given as a value.", "The remaining notes are on the crystal's structure and ground state.", "The crystal lies 87 meV per atom above another structure of this formula, one built by analogy with a form of BiSe₂, in space group C2/m, whose strongest bonds, judged by their lengths, form layers."]}, "run_times": {"this_property": ["Our DFT code, r²SCAN+rVV10 single point with density of states (6 atoms, 256 k-points, 1,568-point k-mesh for the density of states): 32 s on 16 vCPUs (AMD EPYC)."]}}